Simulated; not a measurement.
{"formula": "NiBr2", "space_group": "R-3m", "property": "refractive index and optical absorption", "method": {"name": "r²SCAN+U+rVV10 by independent particles, moved to HSE06's gap, without excitons, local fields, phonons or spin–orbit coupling", "program": "dft", "known_error": "We have no test on magnets, and in our tests on 54 other crystals with direct gaps over 1.2 eV, it missed the refractive index measured below the gap by 3% on average."}, "notes": ["In a magnet one shift for all transitions is crude, and those within an ion's own shell, which colour many such crystals, are missing. Local fields would lower the index and the absorption most for light polarised perpendicular to its layers. In our tests on four layered semiconductors, that index less the one within the layers was 0.2 to 0.6 too high, so a large birefringence may be half the real one, and a small one many times too small or of the wrong sign.", "The onsets share the error of HSE06's gap. In our tests on 44 magnetic insulators of 3d metals, HSE06 missed the measured gap, mostly an edge of absorption, by 0.7 eV on average, and was usually too wide.", "The remaining notes are on the crystal's structure and ground state.", "In our tests on five chlorides and bromides, the gap in r²SCAN with a U was up to 1.5 eV too narrow.", "r²SCAN+U+rVV10 can choose the wrong magnetic order, or give one to a crystal that really has none."], "values": {"refractive_index_at_long_wavelengths": 2.09, "electronic_permittivity": 4.35, "refractive_index_at_589_nm": 2.16, "refractive_index_at_589_nm_by_polarisation": {"across c": 2.19, "along c": 2.1}, "birefringence_at_long_wavelengths": 0.074, "birefringence_at_589_nm": 0.085, "abbe_number": 18, "onset_of_direct_absorption_at_1_per_μm_eV": 3.75, "onset_above_band_gap_eV": 0.33, "onset_of_direct_absorption_at_10_per_μm_eV": 3.99, "direct_absorption_at_589_nm_per_μm": 0, "efficiency_of_an_ideal_solar_cell_0.5_μm_thick_by_direct_absorption_percent": 0.6}, "structure": {"cell": {"a": 3.658, "c": 18.377}, "sites": [["Ni", "3a", 0, 0, 0], ["Br", "6c", 0, 0, 0.2554]], "relaxed_in": "r²SCAN+U+rVV10 (U = 2.4 eV on Ni)", "starting_structure": "a measured one from the Crystallography Open Database"}, "ground_state": {"method": "r²SCAN+U+rVV10", "program": "dft", "energy_above_hull_meV_per_atom": 0, "magnetic_order": "antiferromagnetic"}, "notes_on_the_results": {"notes": ["Every transition is moved up by 0.89 eV, which makes the least direct gap 3.51 eV, as in HSE06. The band gap in HSE06 is 3.41 eV, and without phonons nothing is absorbed between the two.", "The transition across r²SCAN+U+rVV10's least direct gap is forbidden or nearly so: its Kane energy 2|p|²/m is under 0.01 eV. The first transition at that point whose mean Kane energy is 1 eV or more lies 0.63 eV higher.", "The polarisations' onsets lie close together: their spread, from where one reaches 1 per μm to where all do, is 0.04 eV.", "Up to 11 eV, the mean ε₂, smoothed, has peaks of 4.4 at 4.2 eV, 2.8 at 5.5 eV, 8.1 at 8.3 eV and 5.5 at 9.9 eV."]}, "run_times": {"this_property": ["HSE06 single point with band energies (6 atoms, 64 k-points, bands at 5 k-points, spin-polarised): 16 s on 16 vCPUs (AMD EPYC).", "r²SCAN+U+rVV10 single point with independent-particle optics, 2 runs (6 atoms, 289 k-points, spin-polarised): 37 s (1 k-point for the optics, 23 empty bands) and 4.8 min (37 empty bands) on 4 vCPUs (AMD EPYC).", "Together these used 26 vCPU-minutes."]}}